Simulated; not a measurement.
{"formula": "MnPd12Sb3", "space_group": "P4/mmm", "property": "Bader charges", "method": {"name": "r²SCAN, with Bader's analysis of the density", "program": "our DFT code", "known_error": "In our tests on over 100 crystals, our DFT code's and VASP's mean charges of an element differed by 0.01 e in the median, and by about 0.3 e at most, in perchlorates, where our DFT code's match a calculation with all the electrons."}, "notes": ["Sites are numbered by element in the order of the structure's list, and are given only where an element's atoms differ by 0.05 e or more.", "A Bader charge is not an oxidation state: in a salt it's usually smaller, and in an alloy it also counts how the atoms share the space.", "Our own script averages the atoms' charges, and gives any maximum of the density on a bond between two like atoms of a non-metal or metalloid to those atoms.", "Electrons between the atoms, as in an electride, count as an atom's unless the density has a maximum there.", "The values leave out spin–orbit coupling.", "The remaining notes are on the crystal's structure and ground state.", "r²SCAN can give a metal moments that are too large, or that the real one lacks, and can choose the wrong order."], "caution": "The crystal's structure or ground state is in some doubt; see the notes after the results.", "structure": {"cell": {"a": 4.002, "c": 15.895}, "sites": [["Mn", "1a", 0, 0, 0], ["Pd", "1c", 0.5, 0.5, 0], ["Pd", "1d", 0.5, 0.5, 0.5], ["Pd", "2h", 0.5, 0.5, 0.2512], ["Pd", "4i", 0, 0.5, 0.1211], ["Pd", "4i", 0, 0.5, 0.3744], ["Sb", "1b", 0, 0, 0.5], ["Sb", "2g", 0, 0, 0.2392]], "relaxed_in": "r²SCAN", "starting_structure": "a calculated one from the Alexandria database"}, "values": {"mean_charges_e": {"Mn": 0.94, "Pd": -0.24, "Sb": 0.66}, "charges_of_unlike_sites_e": {"Pd1": -0.32, "Pd2": -0.21, "Pd3": -0.22, "Pd4": -0.3, "Pd5": -0.19}, "mean_basin_volumes_Å3": {"Mn": 11.3, "Pd": 16.0, "Sb": 17.0}}, "ground_state": {"method": "r²SCAN", "program": "our DFT code", "energy_above_hull_meV_per_atom": 27, "magnetic_order": "antiferromagnetic", "kind_of_order_is_decided_in_this_method": false}, "notes_on_the_results": {"notes": ["The remaining notes are on the crystal's structure and ground state.", "The magnetic order is undecided, since the lowest states are too close to rank with confidence."]}, "run_times": {"this_property": ["Our DFT code, r²SCAN single point with Bader charges (32 atoms, 576 k-points, spin-polarised): 4.9 min on 16 vCPUs (Intel Xeon)."]}}